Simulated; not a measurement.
{"formula": "Ca2LaAu6", "space_group": "P6/mmm", "property": "relaxed structure and formation energy", "method": {"name": "r²SCAN", "program": "dft", "known_error": "On alloys and other crystals with few anions or none in our tests, it missed measured formation enthalpies by 0.05 eV per atom and volumes by 1.5% on average. Its competing phases and elements may have used any of our builds. Put on one zero, their energies agreed within 0.13 meV per atom in nine of ten, but about one magnetic run in fifty ended in another state."}, "notes": ["A learned potential took the relaxation's first steps, and DFT finished it. No distortion of lower symmetry was looked for, except any that an order of spins or orbitals brings, so the crystal may be unstable against one.", "The values with spin–orbit coupling rest on a further run, with no atom moved. All the others leave it out.", "The hull is built from a list of measured and predicted phases of these elements, in the same method. Most of those were relaxed by a learned potential and then loosely by DFT, which in a few left the potential's cell as it was.", "In our tests the cohesive energies of 22 transition metals missed by 0.4 eV per atom on average, and a compound carries its elements' errors in proportion.", "The states at the Fermi level are averaged over about 0.1 eV.", "The formation energy is relative to fcc Ca, double hcp La and fcc Au.", "Our list of phases has no other structure of this formula, so none was compared."], "values": {"formation_energy_eV_per_atom": -0.785, "energy_above_hull_meV_per_atom": 19, "cohesive_energy_eV_per_atom": 3.97, "band_gap_eV": 0.0, "states_at_fermi_level_per_eV_per_atom": 0.52, "unenhanced_sommerfeld_coefficient_mJ_per_K2_per_mol_of_atoms": 1.21, "density_g_per_cm3": 11.08, "volume_Å3_per_atom": 23.32, "magnetic_order": "none", "formation_energy_with_spin_orbit_eV_per_atom": -0.788, "band_gap_with_spin_orbit_eV": 0.0, "states_at_fermi_level_with_spin_orbit_per_eV_per_atom": 0.56, "dimensions_of_bonding": 3, "is_polar": false, "nearest_neighbours_Å": {"Au–Au": 2.7, "Ca–Au": 3.27, "La–Au": 3.28}, "neighbours": {"Ca": "12 Au at 3.27 Å and 2 Ca at 3.63 Å", "La": "12 Au at 3.28 Å and 2 La at 3.63 Å", "Au": "3 Au (1 at 2.70 and 2 at 2.74 Å), 4 Ca at 3.27 Å and 2 La at 3.28 Å"}, "lowest_mixture_of_other_formulas": [{"formula": "CaLaAu4", "space_group": "Imm2", "share_of_atoms": 0.667, "formation_energy_eV_per_atom": -0.825, "structure_is_from": "OQMD"}, {"formula": "CaAu2", "space_group": "Imma", "share_of_atoms": 0.333, "formation_energy_eV_per_atom": -0.763, "structure_is_from": "the Materials Project"}], "energy_above_that_mixture_meV_per_atom": 19}, "structure": {"cell": {"a": 8.169, "c": 3.631}, "sites": [["Ca", "2c", "1/3", "2/3", 0], ["La", "1a", 0, 0, 0], ["Au", "6k", 0.3348, 0, 0.5]], "relaxed_in": "r²SCAN", "before_relaxation": {"source": "a calculated one from the Alexandria database", "space_group": "P6/mmm", "cell": {"a": 8.252, "c": 3.636}, "sites": [["Ca", "2c", "1/3", "2/3", 0], ["La", "1a", 0, 0, 0], ["Au", "6k", 0.3346, 0, 0.5]]}}, "notes_on_the_results": {"notes": ["The relaxed crystal is itself among the listed phases, one from Alexandria.", "No lower state came from starting with parallel or opposed spins."]}, "run_times": {"relaxation_and_ground_state": ["The learned potential PET-MAD, first guess at the structure, which DFT may not use (9 atoms): 14 s on 4 vCPUs (AMD EPYC).", "r²SCAN single point, 7 runs (9 atoms): from 12 s (250 k-points, light settings) to 30 s (63 k-points, spin-polarised) on 4 vCPUs (AMD EPYC), summing to 2.3 min.", "r²SCAN single point, 3 runs (18 atoms, spin-polarised, light settings): from 12 s (5×5×5 k-mesh) to 25 s (180 k-points) on 16 vCPUs (AMD EPYC), summing to 58 s.", "r²SCAN relaxation (9 atoms, 250 k-points, 5 steps): 25 s on 4 vCPUs (AMD EPYC).", "r²SCAN relaxation (9 atoms, 504 k-points, 4 steps): 22 s on 16 vCPUs (Intel Xeon).", "r²SCAN single point with band energies (9 atoms, 275 k-points, bands at 108 k-points): 13 s on 16 vCPUs (AMD EPYC).", "r²SCAN single point with density of states (9 atoms, 128 k-points, 1,024-point k-mesh for the density of states): 25 s on 4 vCPUs (AMD EPYC).", "r²SCAN+SOC single point with density of states (9 atoms, 128 k-points, 1,024-point k-mesh for the density of states): 25 s on 16 vCPUs (AMD EPYC).", "Together these used 45 vCPU-minutes."]}}